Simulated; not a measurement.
{"formula": "KDy2Cl7", "space_group": "P2_1/c", "property": "lattice thermal conductivity", "of": {"temperature_K": 600}, "method": {"name": "the phonons' Boltzmann equation with three-phonon, four-phonon and isotope scattering, and wave-like tunnelling between branches, on forces from r²SCAN+rVV10", "program": "Our DFT code, phono3py 4.13 and FourPhonon 1.3, with our own scripts for the force constants", "known_error": "In our tests near 300 K, some in PBEsol, crystals that were too anharmonic for this method or had imaginary modes came out at 0.3 to 4 times the measured value."}, "notes": ["An element's sites are numbered in the order in which the structure lists them.", "Wavevectors q are in the reciprocal axes of the conventional cell.", "Our tests of these vibrations against measurement had no crystal with a partly filled 4f shell in the core.", "The remaining notes are on the crystal's structure and ground state.", "Dy is calculated as trivalent, with its 4f electrons held in the core, so their moment and levels are left out. Its PAW file is pslibrary's, regenerated with an added f projector that was set by agreement with VASP.", "The gap in r²SCAN+rVV10 is usually too narrow, but the 4f levels that are left out, above all Pr's and Tb's, can really lie inside a wide gap, and make the real one narrower still."], "caution": "Some of these results are doubtful; see the notes after them.", "structure": {"cell": {"a": 6.82, "b": 12.525, "c": 12.459, "beta": 90.4}, "sites": [["K", "4e", 0.3018, 0.2089, 0.4591], ["Dy", "4e", 0.2097, 0.6614, 0.7532], ["Dy", "4e", 0.2872, 0.5363, 0.2626], ["Cl", "4e", 0.0153, 0.6713, 0.3349], ["Cl", "4e", 0.0627, 0.067, 0.6217], ["Cl", "4e", 0.0605, 0.0918, 0.8852], ["Cl", "4e", 0.2357, 0.6844, 0.0994], ["Cl", "4e", 0.4222, 0.5223, 0.8716], ["Cl", "4e", 0.4556, 0.5707, 0.6132], ["Cl", "4e", 0.5072, 0.7085, 0.3197]], "relaxed_in": "r²SCAN+rVV10", "starting_structure": "a measured one from the Crystallography Open Database"}, "values": {"conductivity_W_per_m_K": null}, "ground_state": {"method": "r²SCAN+rVV10", "program": "our DFT code", "energy_above_hull_meV_per_atom": 0, "magnetic_order_without_4f_moments": "none"}, "notes_on_the_results": {"notes": ["The conductivity isn't settled, since at 600 K the calculated widths of its phonons are on average 18.0% of their frequencies, counting none as over 100%, and we trust this perturbation theory only up to 8%. Without four-phonon scattering, whose calculated rates are unsure once they are so high, the mean width would be 10.6%. The fitted force constants give no imaginary phonon.", "The solution itself came to 0.41 W/(m K), as a mean over directions. That and the figures below may be far off, and count as no values. In our tests, crystals that were too anharmonic mostly came out at 0.4 to 0.9 times their measured conductivities, but CuI at 4 times. The force constants were fitted to the forces in 70 randomly displaced supercells, with Born charges found by perturbation theory in our DFT code with r²SCAN.", "By direction, the solution came to 0.51 W/(m K) along a, 0.46 along b and 0.26 along c.", "The heat capacity is 1.53 MJ/(m³ K). In displacements as large as classical thermal motion's, the cubic forces are 28% of the harmonic ones. The strongest bonds set that figure, which says little of a loosely held atom. Over all the modes, most of which carry little heat, the phonons' widths are on average 18.0% of their frequencies, and would be 10.6% without four-phonon scattering. Four-phonon collisions make 35% of the scattering of those that carry the heat.", "Half of the heat is carried by phonons below 28 cm⁻¹, and nine tenths below 125, in a spectrum that reaches 281. Half is carried by free paths of over 2.0 nm, in modes that hold 1.2% of the heat capacity. Half is carried by phonons that are faster than 1.4 km/s, and half by those that live longer than 1.1 ps. These medians follow whichever modes still carry the heat, so more scattering can raise them.", "By frequency, in steps of 25 cm⁻¹ from zero, the shares of the heat are 42, 30, 12, 3, 2, 1, 1, 2 and 2%, with 4% above 225. By branch, counted from the lowest at each wavevector, the first 6 carry 21, 21, 8, 4, 2 and 2%, and the other 114 together 41%.", "These are the 8 modes with the largest shares of the heat on this mesh of 175 wavevectors, each with its number of equivalent wavevectors, its frequency, speed and lifetime, and their joint share: branch 2 at q = (1/7, 0, 0), ×2, 13 cm⁻¹, 1.9 km/s, 13 ps, 4.1%; branch 2 at q = (1/7, 1/5, 0), ×4, 18 cm⁻¹, 1.8 km/s, 4.9 ps, 2.2%; branch 1 at q = (0, 1/5, 0), ×2, 7 cm⁻¹, 1.5 km/s, 15 ps, 2.2%; branch 2 at q = (1/7, 0, −1/5), ×2, 15 cm⁻¹, 1.9 km/s, 7.2 ps, 1.8%; branch 1 at q = (0, 1/5, 1/5), ×4, 9 cm⁻¹, 1.4 km/s, 7.2 ps, 1.7%; branch 1 at q = (1/7, 0, 0), ×2, 5 cm⁻¹, 1.4 km/s, 8.8 ps, 1.7%; branch 2 at q = (0, 1/5, 0), ×2, 9 cm⁻¹, 1.5 km/s, 12 ps, 1.6%; branch 3 at q = (0, 0, 1/5), ×2, 13 cm⁻¹, 2.2 km/s, 5.0 ps, 1.6%. The modes nearest Γ also stand for the longer waves that the mesh misses, so their shares, and those of the lowest frequencies, depend on the mesh. The four-phonon rates are sampled at random, so the lifetime and share of a mode that is scattered mostly that way can be far off.", "It would be 20% higher without four-phonon scattering, the same with one isotope of each element, and the same by relaxation times, which treat every collision as resisting the flow. Tunnelling between modes gives 73% of it, or 0.30 W/(m K), which is left out of the shares of the heat above. Our own correction for the longest sound waves, which phono3py's mesh samples poorly, gives 3% of the conductivity. In grains of 100 nm, whose walls scatter every phonon, it is 0.40 W/(m K), or 98% as much. That includes 0.30 W/(m K) of tunnelling, which was calculated again with the walls' scattering added to the modes' widths. Of the heat in those grains, tunnelling aside, half is carried below 29 cm⁻¹ and nine tenths below 136, and the lowest three branches carry 47%. With tunnelling, the conductivity within such a grain is 0.50 W/(m K) along a, 0.45 along b and 0.26 along c. Tunnelling isn't calculated again for the mean values without four-phonon scattering and with one isotope of each element, but is held at 0.30 W/(m K).", "By the fitted force constants, the lowest optical mode at Γ is 16 cm⁻¹, moving the atoms mostly along a, with 50% of its kinetic energy on Cl (16% on Cl1 and 12% on Cl7) and 49% on Dy (27% on Dy2 and 22% on Dy1); and the lowest mode of the waves that double the cell, at q = (0, 0, 1/2), is 8 cm⁻¹, with 53% of its kinetic energy on Dy (27% on Dy2 and 26% on Dy1) and 42% on Cl. Under 40 cm⁻¹ the fit can be off by tens of cm⁻¹, and can hide a weak instability. A mode can be low because its atoms are heavy, so these shares needn't show which atom is held most loosely.", "At 600 K its phonons are strongly damped. Heat then also shifts their frequencies, which is left out, and can change the value by a third or more. The 4f levels of Dy, which scatter phonons and hold heat in a real crystal, are left out.", "In its harmonic spectrum, by frozen waves, a mode at Γ or on the zone's boundary is too soft, beside the calculation's noise, to be sure of its frequency or that it's real.", "The remaining notes are on the crystal's structure and ground state.", "The crystal's relaxation moved far from the starting structure."]}, "run_times": {"this_property": ["Drawing of randomly displaced supercells: 4 s on 4 vCPUs (Intel Xeon).", "Our DFT code, r²SCAN+rVV10 single point, 74 runs: from 15 s (120 atoms, 1 k-point) to 2.0 min (200 atoms, 2 k-points) on 16 vCPUs (Intel Xeon), summing to 58 min.", "Our DFT code, r²SCAN DFPT permittivity and Born charges with their ground state (40 atoms, 8 k-points, 48-point k-mesh for the field's response in a reduced basis): 13 min on 16 vCPUs (Intel Xeon).", "phono3py and FourPhonon, phonon Boltzmann transport with three-phonon scattering and randomly sampled four-phonon processes, after a fit of force constants to given forces (40 atoms, 175 three-phonon q-points): 20 min on 16 vCPUs (AMD EPYC).", "Together these used 24 vCPU-hours."]}}